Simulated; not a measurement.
{"formula": "Ga3Sn2", "space_group": "R-3m", "property": "optical response and colour of a metal", "method": {"name": "r²SCAN", "program": "dft", "known_error": "In our tests on 21 metals, its reflectance near 633 nm missed the measured one by 4 percentage points in the median, but by 19 to 28 in copper, TiN and AuAl₂, and in an earlier test by 38 in VN."}, "notes": ["The spectrum is that of independent particles, without local fields or spin–orbit coupling. The free electrons' damping isn't calculated, but taken as 0.1 eV. The transitions between bands are smeared by 0.1 eV, and their lifetimes, which would smooth peaks and dips, are left out.", "A reflectance is a flat surface's at normal incidence, and the colour is that of its mirror reflection in daylight. They and ε are means over polarisations. The film is free-standing and has that mean ε, and the sunlight is AM1.5G. The sphere is far smaller than the wavelength, and a value for a range is a mean over photon energy.", "The lowest plasmon is taken as the first energy at which ε₁ rises through zero with an ε₂ under 2, or under 5 if that zero is sharp. The strongest peak of energy loss can lie far higher. Over 8 eV ε₁ often grazes zero, so the plasmon can be many eV wide, and another zero could have counted. Its energy hasn't been tested against measurement.", "The remaining notes are on the crystal's structure and ground state.", "r²SCAN puts grey tin, the reference for Sn, about 0.1 eV per atom too far below white tin, the metal (against the real difference in Mehl et al., arXiv:2010.07168). So a metal's formation energy can be about 0.1 eV too high for each Sn atom, as our fit to measured intermetallics also finds, with a wide scatter. That changes its energy above the hull only where elemental Sn is a competing phase."], "values": {"unscreened_plasma_energy_of_free_electrons_eV": 9.93, "polarisation_of_plasmon_and_onset": "none, as they are those of the mean ε", "lowest_plasmon_eV": 13.65, "interband_onset_eV": null, "reflectance_percent": {"450 nm": 91, "550 nm": 91, "633 nm": 89, "650 nm": 89}, "permittivity_at_633_nm": {"ε1": -47, "ε2": 21}, "interband_ε2": {"0.5 eV": 97, "0.75 eV": 51, "1 eV": 50, "1.25 eV": 58, "1.5 eV": 47, "2 eV": 18, "3 eV": 4.2, "5 eV": 2.6}, "plasmonic_quality_−ε1/ε2_at_633_nm": 2.3, "colour_CIELAB": {"L*": 96, "a*": 0, "b*": 0, "C*": 0}, "sunlight_absorbed_by_an_opaque_piece_percent": 11, "daylight_through_a_10_nm_film_percent": 12, "width_of_hyperbolic_range_eV": 0.0, "absorption_of_a_small_sphere_in_water_um2_per_um3": {"400 to 700 nm": 3.2, "700 to 1350 nm": 1.1}, "mean_interband_ε2_from_800_to_2500_nm": 55}, "structure": {"cell": {"a": 4.025, "c": 24.083}, "sites": [["Ga", "3a", 0, 0, 0], ["Ga", "6c", 0, 0, 0.3876], ["Sn", "6c", 0, 0, 0.2086]], "relaxed_in": "r²SCAN", "starting_structure": "a calculated one from the Alexandria database"}, "ground_state": {"method": "r²SCAN", "program": "dft", "energy_above_hull_meV_per_atom": 144, "magnetic_order": "none"}, "notes_on_the_results": {"notes": ["The free electrons' plasma energy is 9.93 eV (9.9 across c and 10.0 along c). With the transitions between bands, the lowest plasmon lies at 13.65 eV, where the mean ε₁ rises through zero and ε₂, with the free electrons' part, is 0.18.", "Up to 8 eV, the mean ε₂ of the transitions between bands has a local peak of 3.0 at 5.2 eV. It is already over 1 at 0.3 eV, the lowest energy that is looked at, so no onset is given. A clear window, in which it stays under 1 just above the plasmon, is looked for only where the plasmon lies under 5 eV.", "The absorption of a small sphere of it in water has no strong, clear peak between 0.5 and 5 eV, but rises to 146 μm² per μm³ by 5 eV. The sphere's plasmon needs ε₁ near −3.5 and a small ε₂."]}, "run_times": {"this_property": ["r²SCAN single point with independent-particle optics (5 atoms, 578 k-points, 289-point k-mesh for the optics, 69 bands, k·p interpolation between the k-points): 83 s on 4 vCPUs (Intel Xeon)."]}}